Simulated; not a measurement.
{"molecule": "Co(PF3)3", "what": "The cross section and rate for the ionisation of tris(trifluorophosphine)cobalt by electrons, with its polarisability, in the gas", "formula": "CoF9P3", "ligands": {"PF3": "trifluorophosphine"}, "about": "Each species is calculated as one molecule in vacuum, in its lowest form found. Molecules are chosen to fill series, and some have never been made.", "series": ["The ions of M(PF3)3, in the gas", "The ions of Co(PF3)ₙ, in the gas"], "method": {"structure": "The lowest form found of the neutral, a doublet, from starts that the learned potential OrbMol-v2 proposed. It was relaxed in ωB97X-D3(BJ), in PySCF.", "cross_section": "The binary-encounter-Bethe (BEB) model of Kim and Rudd (Phys. Rev. A 50, 3954), a formula with no fitted constant, on the binding and kinetic energies of Hartree–Fock orbitals from PySCF 2.15.1. Those are in def2-TZVP. The level with the largest share (84%) of the orbital that ωB97X-D3(BJ)'s ion lacks is moved to ωB97M-V's vertical ionisation energy, as is any that lies above that, and the others keep Hartree–Fock's energies, which are often too deep. The rates depend strongly on those levels, so they're rougher than the peak. It's the total over all the ions that a collision gives, but leaves out excitation followed by autoionisation. Orbitals of like energies are listed together. Atoms beyond Ne have that basis uncontracted, and SBKJC core potentials, after Huo and Kim (Chem. Phys. Lett. 319, 576). Ionisation from those cores is left out.", "on_G₀W₀'s_levels": "The same sum, on ωB97X-D3(BJ)'s orbitals in that basis, with their binding energies from PySCF's G₀W₀ (density-fitted, by analytic continuation), and with no level moved. Each estimates a band of the photoelectron spectrum, without spin–orbit coupling, though beyond about 20 eV a real band often breaks up into satellites. Levels that DFT puts deeper than 40 eV only keep DFT's energies, and are marked so. A level's make-up is Löwdin's, in the free atoms' orbitals. Each spin has levels of its own, which only roughly stand for the ion's multiplets.", "dipole_and_polarisability": "ωB97M-V without its VV10 term, in PySCF, with all electrons in x2c-TZVPPall and diffuse functions. The polarisability is the electronic part alone, from the dipole in small static fields."}, "checks_against_measurements": ["On 1 measured peak cross section of a transition metal's compound, BEB on Hartree–Fock's levels is off by 0.30 Å² (2.0%), but that is too few to judge. BEB on G₀W₀'s levels is off by 9.7%.", "The rates, and the cross sections away from the peak, aren't checked.", "On 23 measured first photoelectron bands of transition metals' compounds (mostly closed shells), G₀W₀ is off by a mean of 0.25 eV (2.6%) and at most 0.7 eV, which passes the limit of 5% that was set beforehand. Their deeper levels aren't checked.", "On 16 measured polarisabilities (of hydrides, halides, three metallocenes and OsO4), ωB97M-V is off by a mean of 0.31 Å³ (3.6%), which passes the limit of 6% that was set beforehand, as do its trends. It had no case like this one, so this counts as unchecked."], "doubts": ["Some of these results are doubtful; see the notes after them."], "vertical_ionisation_energy_eV": {"ωB97M-V": 8.18, "PBE0-D3(BJ)": 8.23, "r²SCAN-D4": 8.4, "B2GP-PLYP-D3(BJ)": 8.82}, "Hartree–Fock_orbitals_[binding_eV,kinetic_eV,electrons]": [[8.0, 58.0, 1, "moved to the ionisation energy"], [8.2, 71.8, 1, "moved to the ionisation energy"], [12.3, 73.1, 1], [12.6, 70.4, 1], [13.7, 186.1, 2], [14.6, 54.9, 2], [15.1, 74.7, 1], [16.5, 208.2, 2], [16.6, 50.2, 1], [18.2, 176.0, 3], [18.4, 90.7, 7], [18.8, 89.6, 11], [20.0, 81.9, 12], [21.3, 69.5, 5], [21.7, 63.6, 1], [21.9, 75.1, 12], [25.5, 62.5, 6], [44.8, 104.7, 12], [46.3, 92.8, 6], [77.4, 113.4, 3], [85.4, 115.9, 3], [121.1, 60.0, 1], [127.9, 60.8, 1], [717.0, 1013.4, 18]], "BEB_cross_section_Å²": {"10 eV": 0.24, "12 eV": 0.5, "15 eV": 0.985, "20 eV": 2.25, "30 eV": 7.14, "50 eV": 13.1, "70 eV": 15.9, "100 eV": 17.2, "200 eV": 16.2, "500 eV": 10.9, "1000 eV": 7.03}, "its_peak": {"eV": 118, "Å²": 17.4}, "BEB_rate_coefficient_for_Maxwellian_electrons_m³_per_s": {"kT = 2 eV": {"value": 2.7e-16, "with_the_methods'_highest_and_lowest_ionisation_energies": [1.9e-16, 2.7e-16]}, "kT = 3 eV": {"value": 1.7e-15, "with_the_methods'_highest_and_lowest_ionisation_energies": [1.4e-15, 1.7e-15]}, "kT = 5 eV": {"value": 1.1e-14, "with_the_methods'_highest_and_lowest_ionisation_energies": [1e-14, 1.1e-14]}, "kT = 10 eV": {"value": 7.2e-14, "with_the_methods'_highest_and_lowest_ionisation_energies": [6.9e-14, 7.2e-14]}}, "on_G₀W₀'s_levels": {"G₀W₀_levels_[binding_eV,kinetic_eV,electrons,make-up]": [[8.1, 123.8, 1, "56% Co 3d, 20% P 3p"], [8.3, 124.4, 1, "58% Co 3d"], [8.8, 128.7, 1, "52% Co 3d"], [8.9, 184.8, 2, "92% Co 3d"], [9.0, 131.5, 1, "54% Co 3d"], [9.7, 191.8, 2, "94% Co 3d"], [10.2, 183.3, 1, "81% Co 3d"], [12.8, 74.4, 2, "34% F 2p, 24% P 3s"], [12.8, 89.9, 1, "31% F 2p, 30% Co 3d"], [12.9, 94.0, 1, "33% Co 3d, 30% F 2p"], [14.4, 58.8, 1, "51% F 2p"], [14.4, 76.5, 1, "48% F 2p"], [15.9, 92.9, 6, "100% F 2p"], [16.4, 89.2, 12, "97% F 2p"], [17.5, 81.9, 12, "98% F 2p"], [18.6, 65.4, 4, "76% F 2p"], [18.9, 58.5, 2, "66% F 2p, 22% P 3p"], [19.5, 75.8, 12, "83% F 2p"], [22.7, 62.8, 6, "57% F 2p, 25% P 3s"], [38.4, 105.4, 12, "88% F 2s"], [39.9, 90.2, 6, "75% F 2s"], [67.7, 113.7, 3, "99% Co 3p", "DFT's"], [69.4, 114.4, 3, "99% Co 3p", "DFT's"], [106.6, 60.1, 2, "98% Co 3s", "DFT's"], [675.2, 1012.8, 18, "100% F 1s", "DFT's"]], "BEB_cross_section_Å²": {"10 eV": 0.261, "12 eV": 0.736, "15 eV": 1.58, "20 eV": 4.14, "30 eV": 10.5, "50 eV": 17.5, "70 eV": 20.4, "100 eV": 21.9, "200 eV": 20.1, "500 eV": 13.5, "1000 eV": 8.63}, "its_peak": {"eV": 112, "Å²": 21.9}, "BEB_rate_coefficient_for_Maxwellian_electrons_m³_per_s": {"kT = 2 eV": 3.8e-16, "kT = 3 eV": 2.7e-15, "kT = 5 eV": 1.7e-14, "kT = 10 eV": 1.1e-13}, "agreement": "Its first level, at 8.08 eV, is 1% below ωB97M-V's vertical ionisation energy. Its peak is 26% above that on Hartree–Fock's levels, and its rate at kT = 3 eV is 54% above theirs."}, "in_ωB97M-V": {"dipole_moment_D": 0.23, "mean_polarisability_Å³": 15.4}, "atoms_in_ωB97X-D3(BJ)_Å": "Co 0.000 0.000 0.000; F -2.532 -1.982 0.533; P -1.998 -0.659 -0.120; F -2.627 -0.889 -1.537; F -3.070 0.309 0.486; F 0.721 3.020 -0.166; P 0.557 1.738 -1.049; F -0.307 2.377 -2.192; F 1.921 1.779 -1.817; F 2.899 -1.151 0.496; P 1.528 -0.836 1.185; F 1.406 -2.186 1.976; F 2.032 0.047 2.376", "notes_on_the_results": {"doubts": ["In the reference determinant of B2GP-PLYP-D3(BJ), Co(PF3)3 is a mixture of spins (⟨S²⟩ is 1.05, against 0.75 for a pure doublet), which makes B2GP-PLYP-D3(BJ) less sure."]}, "run_times": ["ωB97X-D3(BJ) relaxations of a neutral species, with its vibrations, and its single points in four functionals and with spin–orbit coupling, and its ions at that structure, its Hartree–Fock orbitals and its dipole in small fields, in PySCF (13 atoms): 4,284 s on 16 vCPUs (AMD EPYC).", "ωB97X-D3(BJ) single points of a neutral and its cation, with the neutral's Hartree–Fock orbitals and G0W0 levels, in PySCF (13 atoms): 931 s on 16 vCPUs (Intel Xeon)."]}